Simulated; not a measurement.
{"formula": "NaNbTe2", "space_group": "P6_3/mmc", "property": "spin–orbit splittings at the band edges", "method": {"name": "r²SCAN with spin–orbit coupling", "program": "dft", "known_error": "In our tests on 11 semiconductors with no atom heavier than tellurium, r²SCAN's split-off energies were typically 5% under the measured ones (in Carrier and Wei, arXiv:cond-mat/0403409), while its gaps are usually too narrow, and its spin splittings have had only one test against measurement (Sakano et al., arXiv:1205.3005)."}, "notes": ["The bands, and so the gap, were made self-consistent with spin–orbit coupling, with no atom moved.", "The crystal has an inversion, which with time reversal keeps every level twofold, so no band's spins are split.", "Coordinates of k are in the reciprocal axes of the conventional cell.", "The remaining notes are on the crystal's structure and ground state.", "Without spin–orbit coupling, a narrow gap in r²SCAN+rVV10 of a compound of Sb, Te, Hg or Tl can be too wide as well as too narrow."], "values": {"r²SCAN_gap_without_the_coupling_eV": 0.64, "r²SCAN_gap_with_the_coupling_eV": 0.63, "valence_top_at": "Γ", "conduction_bottom_at": "near k = (0.18, 0.18, 0)", "valence_spin_splitting_meV": 0, "valence_spin_splitting_coefficient_α_eV_Å": 0, "conduction_spin_splitting_meV": 0, "conduction_spin_splitting_coefficient_α_eV_Å": 0}, "structure": {"cell": {"a": 3.801, "c": 16.023}, "sites": [["Na", "2a", 0, 0, 0], ["Nb", "2b", 0, 0, 0.25], ["Te", "4f", "1/3", "2/3", 0.1401]], "relaxed_in": "r²SCAN+rVV10", "starting_structure": "a calculated one from the Alexandria database"}, "ground_state": {"method": "r²SCAN+rVV10", "program": "dft", "energy_above_hull_meV_per_atom": 4, "magnetic_order": "none"}, "notes_on_the_results": {"notes": ["Without the coupling, neither edge is a threefold level that lies clear of the other bands, so no split-off energy is given."]}, "run_times": {"this_property": ["r²SCAN single point, 2 runs (8 atoms): 6 s (72 k-points) and 9 s (300 k-points) on 4 vCPUs (Intel Xeon).", "r²SCAN single point with band energies, 3 runs (8 atoms, 128 k-points): from 15 s (bands at 29 k-points) to 22 s (bands at 34 k-points) on 4 vCPUs (Intel Xeon), summing to 54 s.", "r²SCAN+SOC single point with band energies (8 atoms, 98 k-points, with a search for the band edges over many further k-points): 7 s on 16 vCPUs (AMD EPYC).", "Together these used 6.5 vCPU-minutes."]}}